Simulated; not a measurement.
{"formula": "Fe4Zn5", "space_group": "I4/mmm", "property": "magnetic ground state among collinear orders", "method": {"name": "r²SCAN", "program": "dft", "known_error": "On metals of V to Ni other than oxides and halides in our tests, it told rightly whether a magnet has a net moment or is an antiferromagnet in 82 of 96, made strong magnets' net moments 14% too large on average, and gave moments to 13 of 22 that have no magnetic order. Its competing phases and elements may have used any of our builds. Put on one zero, their energies agreed within 0.13 meV per atom in nine of ten, but about one magnetic run in fifty ended in another state."}, "notes": ["The moments are spins alone, and a site's is that within a sphere whose radius is about 0.4 of its atom's shortest bond.", "A label such as Zn1 counts that element's sites, in the structure's order.", "Moments that are too large can reverse the polarisation's sign, as they do in iron.", "r²SCAN puts the magnetic metals Cr, Fe and Co too low in energy beside many of their compounds, so one that has been made can seem unstable, most of all where that element is among its competing phases.", "In our tests r²SCAN made most magnetic metals' net moments too large, a few by over half. A weak moment can be several times too large, and even a large one may not be real."], "caution": "Some of these results are doubtful; see the notes after them.", "values": {"magnetic_order": "ferromagnetic", "kind_of_order_is_decided_in_this_method": true, "net_moment_μB_per_formula_unit": 10.57, "magnetisation_T": 1.07, "site_moments_μB": {"Fe": 2.8, "Zn1": -0.04, "Zn2": -0.05}, "spin_polarisation_at_fermi_level_percent": -30, "list_of_orders": [{"order": "parallel spins", "energy_meV_per_magnetic_atom": 0}, {"order": "spins opposed in none of the Fe–Fe pairs at 2.49 Å and all at 4.09 Å", "energy_meV_per_magnetic_atom": 17.0}, {"order": "spins opposed in none of the Fe–Fe pairs at 2.49 Å and half at 4.09 Å", "energy_meV_per_magnetic_atom": 18.7}, {"order": "spins opposed in 1/4 of the Fe–Fe pairs at 2.49 Å and half at 4.09 Å", "energy_meV_per_magnetic_atom": 151}, {"order": "spins opposed in all of the Fe–Fe pairs at 2.49 Å and none at 4.09 Å", "energy_meV_per_magnetic_atom": 454}]}, "structure": {"cell": {"a": 8.429, "c": 3.249}, "sites": [["Fe", "8i", 0.3411, 0, 0], ["Zn", "2a", 0, 0, 0], ["Zn", "8h", 0.3314, 0.3314, 0]], "relaxed_in": "r²SCAN", "starting_structure": "a calculated one from the Open Quantum Materials Database"}, "ground_state": {"method": "r²SCAN", "program": "dft", "energy_above_hull_meV_per_atom": 13}, "notes_on_the_results": {"notes": ["By their coarse meshes of k-points, the list's energies can be several meV off.", "The polarisation is averaged over about 0.1 eV, and is negative since it favours the minority spin.", "This is the lowest state found from 14 collinear starts. The list's distances and energies, per Fe, are from rougher runs with fewer k-points, on the structure relaxed from parallel spins. With the two compared states relaxed and with the full k-points, the best other state lies 14.8 meV per Fe higher. The list leaves out further states, from +237 up."]}}